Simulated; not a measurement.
{"formula": "MgS", "space_group": "R3m", "property": "quasiparticle band gap", "method": {"name": "G₀W₀ from r²SCAN, without phonons or spin–orbit coupling", "program": "dft", "known_error": "In our tests on 44 semiconductors without heavy atoms, none an oxide, G₀W₀ from r²SCAN missed the measured band gap by 0.15 eV on average, and was more often too wide."}, "notes": ["Excitons absorb light below this gap: by some tens of meV in a covalent semiconductor, by up to several tenths of an eV in an oxide, and by 1 to 4 eV where molecular ions or separate groups, such as NO₂⁻ or VO₄³⁻, hold them.", "The DFT code gives the quasiparticle levels, and our own scripts extrapolate them in plane waves and k-points and interpolate them onto a denser mesh of k-points.", "Coordinates of k are in the reciprocal axes of the conventional cell."], "caution": "Some of these results are doubtful; see the notes after them.", "values": {"band_gap_eV": 5.57, "gap_type": "direct, or nearly so", "valence_top_at": "Γ", "conduction_bottom_at": "Γ", "least_direct_gap_eV": 5.57, "numerical_error_eV": 0.06, "quasiparticle_weight_at_valence_top": 0.79, "quasiparticle_weight_at_conduction_bottom": 0.83, "gap_between_the_same_states_in_r²SCAN_eV": 4.14, "gap_between_the_same_states_with_bare_exchange_eV": 10.8}, "structure": {"cell": {"a": 4.015, "c": 39.012}, "sites": [["Mg", "3a", 0, 0, 0], ["Mg", "3a", 0, 0, 0.1662], ["Mg", "3a", 0, 0, 0.4164], ["Mg", "3a", 0, 0, 0.5831], ["S", "3a", 0, 0, 0.1033], ["S", "3a", 0, 0, 0.3536], ["S", "3a", 0, 0, 0.5201], ["S", "3a", 0, 0, 0.937]], "relaxed_in": "r²SCAN", "starting_structure": "a calculated one from the Alexandria database"}, "ground_state": {"method": "r²SCAN", "program": "dft", "energy_above_hull_meV_per_atom": 27, "band_gap_eV": 4.14, "magnetic_order": "none"}, "notes_on_the_results": {"notes": ["Other k-points, in another valley or along a flat band, lie so near an edge in energy that whether the gap is direct is too close to tell. Taken at face value, the valence band is 0.04 eV lower at a point near k = (0.1, 0.07, 0.17) than at Γ.", "On 25 k-points, with the screening and the empty bands cut off at 100 eV, G₀W₀'s gap is an unconverged 5.34 eV. Extrapolating the mesh, from 16 and 25 points, changes that by +0.02 eV. Extrapolating the basis, by runs with harder PAW files and cutoffs of up to 260 eV on a coarser mesh, and by a remainder that is fitted to higher cutoffs in small cells, changes it by +0.21 eV. The numerical error is about ±0.06 eV, mostly from the basis.", "The remaining notes are on the crystal's structure and ground state.", "The crystal lies 27 meV per atom above another structure of this formula, a measured one (COD 9008672) in space group Fm-3m."]}, "run_times": {"this_property": ["G₀W₀@r²SCAN quasiparticle energies with their ground state, 6 runs (8 atoms): from 9 s (4 k-points, 444 bands, 100 eV screening cutoff) to 1.8 min (4 k-points, 1,760 bands, 260 eV screening cutoff) on 4 vCPUs (Intel Xeon), summing to 3.9 min.", "r²SCAN single point with band energies (8 atoms, 64 k-points, bands at 6 k-points): 5 s on 4 vCPUs (Intel Xeon).", "Together these used 16 vCPU-minutes."]}}